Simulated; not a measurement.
{"series": "Permittivity and gap: perovskite CaHfO₃, as a (111) film under biaxial strain", "what_changes": "the strain", "about": "These values are gathered from the members' own records, and the series may have further members that aren't given here. A pair of members is compared in the methods that have both. The methods disagree on it if two put it in opposite orders, each by more than any stated margin, and it's otherwise too close to tell if one is within that margin. Signs are counted likewise. A percentage is null where the mean size is within the margin. Agreement between methods doesn't show that they're right.", "quantities": [{"quantity": "1000 over the static permittivity normal to the film", "methods_and_checks": ["DFT in VASP at 0 K, in small ordered cells, from structures that the learned potential PET-MAD proposed. Each functional has its own relaxations. A ferroelectric cell's permittivity is that of one frozen domain. So a dopant or strain that makes it more polar can lower it here, and yet raise it at room temperature, by bringing the Curie point nearer. No such permittivity has a check against measurements. Of the checks against measurements that bear on such cells, r²SCAN+rVV10 passed 2 and missed 1, as the members' records say."], "members": [{"member": "−2%", "r²SCAN+rVV10": 35.9, "PBEsol": 31.9, "LDA": 34.0}, {"member": "0%", "r²SCAN+rVV10": 35.0, "PBEsol": 30.8, "LDA": 32.9}, {"member": "+2%", "r²SCAN+rVV10": 34.1, "PBEsol": 29.3, "LDA": 31.0}], "agreement": {"margin": 0.5, "all methods": {"on_each_member's_sign": {"agree": 3, "disagree": 0}, "on_each_pair's_order": {"agree": 3, "disagree": 0}}, "PBEsol against r²SCAN+rVV10": {"on_each_member's_sign": {"agree": 3, "disagree": 0}, "on_each_pair's_order": {"agree": 3, "disagree": 0}, "mean_difference": -4.33, "mean_absolute_difference_as_percent_of_the_mean_size": 12.4, "mean_absolute_difference_in_changes_between_members_as_percent_of_their_mean_size": 44.4}, "LDA against r²SCAN+rVV10": {"on_each_member's_sign": {"agree": 3, "disagree": 0}, "on_each_pair's_order": {"agree": 3, "disagree": 0}, "mean_difference": -2.37, "mean_absolute_difference_as_percent_of_the_mean_size": 6.8, "mean_absolute_difference_in_changes_between_members_as_percent_of_their_mean_size": 66.7}}}, {"quantity": "1000 over the mean static permittivity", "methods_and_checks": ["DFT in VASP at 0 K, in small ordered cells, from structures that the learned potential PET-MAD proposed. Each functional has its own relaxations. A ferroelectric cell's permittivity is that of one frozen domain. So a dopant or strain that makes it more polar can lower it here, and yet raise it at room temperature, by bringing the Curie point nearer. No such permittivity has a check against measurements. Of the checks against measurements that bear on such cells, r²SCAN+rVV10 passed 2 and missed 1, as the members' records say."], "members": [{"member": "−2%", "r²SCAN+rVV10": 40.2, "PBEsol": 36.1, "LDA": 38.1}, {"member": "0%", "r²SCAN+rVV10": 34.8, "PBEsol": 30.6, "LDA": 32.6}, {"member": "+2%", "r²SCAN+rVV10": 32.6, "PBEsol": 28.4, "LDA": 30.6}], "agreement": {"margin": 0.5, "all methods": {"on_each_member's_sign": {"agree": 3, "disagree": 0}, "on_each_pair's_order": {"agree": 3, "disagree": 0}}, "PBEsol against r²SCAN+rVV10": {"on_each_member's_sign": {"agree": 3, "disagree": 0}, "on_each_pair's_order": {"agree": 3, "disagree": 0}, "mean_difference": -4.17, "mean_absolute_difference_as_percent_of_the_mean_size": 11.6, "mean_absolute_difference_in_changes_between_members_as_percent_of_their_mean_size": 1.3}, "LDA against r²SCAN+rVV10": {"on_each_member's_sign": {"agree": 3, "disagree": 0}, "on_each_pair's_order": {"agree": 3, "disagree": 0}, "mean_difference": -2.1, "mean_absolute_difference_as_percent_of_the_mean_size": 5.9, "mean_absolute_difference_in_changes_between_members_as_percent_of_their_mean_size": 2.6}}}, {"quantity": "the permittivity between fields of ±1 MV/cm normal to the film", "methods_and_checks": ["DFT in VASP at 0 K, in small ordered cells, from structures that the learned potential PET-MAD proposed. Each functional has its own relaxations. For such cells it has no check against measurements."], "members": [{"member": "−2%", "r²SCAN+rVV10": 27.7, "PBEsol": 31.3, "LDA": 29.4}, {"member": "0%", "r²SCAN+rVV10": 28.4, "PBEsol": 32.3, "LDA": 30.3}, {"member": "+2%", "r²SCAN+rVV10": 29.5, "PBEsol": 34.1, "LDA": 32.3}], "agreement": {"margin": 0.9, "all methods": {"on_each_member's_sign": {"agree": 3, "disagree": 0}, "on_each_pair's_order": {"agree": 2, "disagree": 0, "too_close_to_tell": 1}}, "PBEsol against r²SCAN+rVV10": {"on_each_member's_sign": {"agree": 3, "disagree": 0}, "on_each_pair's_order": {"agree": 2, "disagree": 0, "too_close_to_tell": 1}, "mean_difference": 4.03, "mean_absolute_difference_as_percent_of_the_mean_size": 14.1, "mean_absolute_difference_in_changes_between_members_as_percent_of_their_mean_size": 55.6}, "LDA against r²SCAN+rVV10": {"on_each_member's_sign": {"agree": 3, "disagree": 0}, "on_each_pair's_order": {"agree": 2, "disagree": 0, "too_close_to_tell": 1}, "mean_difference": 2.13, "mean_absolute_difference_as_percent_of_the_mean_size": 7.5, "mean_absolute_difference_in_changes_between_members_as_percent_of_their_mean_size": 61.1}}}, {"quantity": "the gap, in eV", "methods_and_checks": ["DFT in VASP at 0 K, in small ordered cells, from structures that the learned potential PET-MAD proposed. Each functional has its own relaxations, but for the hybrids and any G₀W₀, which are on the r²SCAN+rVV10 structures. Of the checks against measurements that bear on such cells, HSE06 passed 1 and missed none, as the members' records say."], "members": [{"member": "−2%", "r²SCAN+rVV10": 4.98, "PBEsol": 4.37, "LDA": 4.34, "HSE06": 6.11, "dielectric-dependent hybrid": 6.62}, {"member": "0%", "r²SCAN+rVV10": 4.97, "PBEsol": 4.36, "LDA": 4.33, "HSE06": 6.08, "dielectric-dependent hybrid": 6.6}, {"member": "+2%", "r²SCAN+rVV10": 5.0, "PBEsol": 4.41, "LDA": 4.38, "HSE06": 6.12, "dielectric-dependent hybrid": 6.64}], "agreement": {"margin": 0.02, "all methods": {"on_each_member's_sign": {"agree": 3, "disagree": 0}, "on_each_pair's_order": {"agree": 1, "disagree": 0, "too_close_to_tell": 2}}, "PBEsol against r²SCAN+rVV10": {"on_each_member's_sign": {"agree": 3, "disagree": 0}, "on_each_pair's_order": {"agree": 1, "disagree": 0, "too_close_to_tell": 2}, "mean_difference": -0.603, "mean_absolute_difference_as_percent_of_the_mean_size": 12.1, "mean_absolute_difference_in_changes_between_members_as_percent_of_their_mean_size": 66.7}, "LDA against r²SCAN+rVV10": {"on_each_member's_sign": {"agree": 3, "disagree": 0}, "on_each_pair's_order": {"agree": 1, "disagree": 0, "too_close_to_tell": 2}, "mean_difference": -0.633, "mean_absolute_difference_as_percent_of_the_mean_size": 12.7, "mean_absolute_difference_in_changes_between_members_as_percent_of_their_mean_size": 66.7}, "HSE06 against r²SCAN+rVV10": {"on_each_member's_sign": {"agree": 3, "disagree": 0}, "on_each_pair's_order": {"agree": 1, "disagree": 0, "too_close_to_tell": 2}, "mean_difference": 1.12, "mean_absolute_difference_as_percent_of_the_mean_size": 22.5, "mean_absolute_difference_in_changes_between_members_as_percent_of_their_mean_size": 66.7}, "dielectric-dependent hybrid against r²SCAN+rVV10": {"on_each_member's_sign": {"agree": 3, "disagree": 0}, "on_each_pair's_order": {"agree": 1, "disagree": 0, "too_close_to_tell": 2}, "mean_difference": 1.64, "mean_absolute_difference_as_percent_of_the_mean_size": 32.8, "mean_absolute_difference_in_changes_between_members_as_percent_of_their_mean_size": 33.3}}}]}